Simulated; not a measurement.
{"formula": "CdSe", "space_group": "P6_3mc", "property": "a dopant's or impurity's charge states, levels and formation energy", "of": {"defect": "Hf on Cd's site"}, "series": ["Guests on Cd's site in CdSe (P6_3mc)", "Hf on Cd's site in different crystals"], "results": {"r²SCAN+rVV10": {"method": {"name": "r²SCAN+rVV10 supercell at one k-point, searched from several starting structures in PBEsol, corrected for its size, and set against HSE06's band edges, with the energies of the states that are stable or nearly so from a larger supercell of 96 atoms at four k-points", "program": "VASP 6.6.1 for the supercells and the alignment of the band edges, and our DFT code for the host's permittivities, gap in HSE06 and competing phases, with our own scripts for the search, the relaxations and the size correction", "known_error": "As it's run here, against 33 measured levels of 4d and 5d metals on a site (21 in Si or Ge), this method was 0.18 eV off on average, or 14% of the gap (35% at worst), and mostly too high, where guessing mid-gap is 26% off. Any that it didn't find in the gap (5) count as at its edge. That passed our mark. The tests of the method as it's run here weren't blind: the calculation, and our rules for which values count, were refined after results on those cases had been seen, though nothing was fitted to them. Formation energies were checked only for 8 interstitial 3d metals in Si, and were 0.43 eV (16%) from measured ones on average, and mostly too low.", "formation_energies": "They are VASP's, all raised by 0.03 eV, which is our DFT code's difference from it on single points at a charge of +2, each with its own elements. That is because VASP's PAW files here are lighter."}, "values": {"host_band_gap_in_HSE06_eV": 1.58, "stable_charges": [2, 1, 0], "further_charges_may_be_stable": true, "transition_levels": [{"charges": "+2/+1", "rests_on": "a hydrogen-like model with r²SCAN's band mass", "above_valence_band_eV": 1.52, "below_conduction_band_eV": 0.07, "kind": "shallow donor"}, {"charges": "+1/0", "rests_on": "a hydrogen-like model with r²SCAN's band mass", "above_valence_band_eV": 1.57, "below_conduction_band_eV": 0.02, "kind": "shallow donor"}], "formation_energy_with_fermi_level_at_valence_band_top_eV": {"+2": -1.23, "+1": 0.29, "0": 1.86}, "formation_energy_with_fermi_level_in_mid_gap_eV": 0.36, "growth_for_these_energies": {"favours_the_defect": "most", "chemical_potentials_from_elements_at_0_K_eV": {"Hf": -1.73, "Cd": 0.0}, "in_equilibrium_with": ["elemental Cd", "solid HfSe₂ from the Materials Project"]}}, "bader_charges": {"method": "Bader's partition of r²SCAN+rVV10's density in our DFT code, on VASP's structures and spins, in units of e. They are usually much smaller than formal charges.", "by_the_cell's_charge": {"+2": {"guest": 2.06, "atom_that_it_replaces": 0.82, "nearest_neighbours": [{"element": "Se", "count": 4, "mean_charge": -0.94, "in_the_perfect_crystal": -0.82}]}}}, "second_code": {"method": "Our DFT code repeated the stable states in r²SCAN+rVV10 as single points on VASP's structures and spins, with its own PAW files and its own energies of the elements. It then searched each for a lower electronic state, with the spin free and the atoms held. The structures, the band edges, any change in a larger supercell and any hydrogen-like estimate are taken from the first calculation, so those aren't checked.", "formation_energy_from_the_elements_in_mid_gap": {"VASP_eV": -1.4, "dft_eV": -1.37, "difference_as_percent": 2.4}, "search_by_charge": {"+2": "It found no state more than 0.05 eV lower."}}}, "HSE06": {"method": {"name": "HSE06 supercell at one k-point, with the atoms relaxed from where r²SCAN+rVV10 left them after a search in PBEsol, and corrected for its size, with r²SCAN+rVV10's changes of energy in a larger supercell of 96 atoms at four k-points", "program": "Our DFT code, after the semilocal runs in VASP 6.6.1, with our own scripts for the search, the relaxations and the size correction", "known_error": "As it's run here, against 33 measured levels of 4d and 5d metals on a site (21 in Si or Ge), this method was 0.12 eV off on average, or 10% of the gap (32% at worst), and mostly too high, where guessing mid-gap is 26% off. Any that it didn't find in the gap (6) count as at its edge. That passed our mark. The tests of the method as it's run here weren't blind: the calculation, and our rules for which values count, were refined after results on those cases had been seen, though nothing was fitted to them."}, "values": {"host_band_gap_eV": 1.58, "stable_charges": [2, 1, 0], "further_charges_may_be_stable": true, "transition_levels": [{"charges": "+2/+1", "rests_on": "a hydrogen-like model with r²SCAN's band mass", "above_valence_band_eV": 1.52, "below_conduction_band_eV": 0.07, "kind": "shallow donor"}, {"charges": "+1/0", "rests_on": "a hydrogen-like model with r²SCAN's band mass", "above_valence_band_eV": 1.57, "below_conduction_band_eV": 0.02, "kind": "shallow donor"}]}}, "DD-RSH-CAM": {"method": {"name": "DD-RSH-CAM supercell at one k-point, with the atoms relaxed from where r²SCAN+rVV10 left them after a search in PBEsol, and corrected for its size, with r²SCAN+rVV10's changes of energy in a larger supercell of 96 atoms at four k-points", "program": "Our DFT code, after the semilocal runs in VASP 6.6.1, with our own scripts for the search, the relaxations and the size correction", "known_error": "As it's run here, against 31 measured levels of 4d and 5d metals on a site (21 in Si or Ge), this method was 0.17 eV off on average, or 13% of the gap (32% at worst), and mostly too high, where guessing mid-gap is 25% off. Any that it didn't find in the gap (6) count as at its edge. That passed our mark. It gave no value for 2 more. The tests of the method as it's run here weren't blind: the calculation, and our rules for which values count, were refined after results on those cases had been seen, though nothing was fitted to them."}, "values": {"host_band_gap_eV": 2.1, "stable_charges": [2, 1, 0], "further_charges_may_be_stable": true, "transition_levels": [{"charges": "+2/+1", "rests_on": "a hydrogen-like model with r²SCAN's band mass", "above_valence_band_eV": 2.04, "below_conduction_band_eV": 0.07, "kind": "shallow donor"}, {"charges": "+1/0", "rests_on": "a hydrogen-like model with r²SCAN's band mass", "above_valence_band_eV": 2.09, "below_conduction_band_eV": 0.02, "kind": "shallow donor"}]}}}, "agreement": "The functionals r²SCAN+rVV10, HSE06 and DD-RSH-CAM agree that this defect can turn positive (a donor level), and that it is stable at a charge of +2, +1 and 0. A level counts here however deep it is, and needn't dope the crystal. Further charges may be stable in each. Of the levels that can be compared, (+2/+1) differs most: r²SCAN+rVV10, HSE06 and DD-RSH-CAM make it shallow by the same hydrogen-like model, and differ by 1% of the gap. These results aren't independent: the hybrids start from r²SCAN+rVV10's structures and spins, or from each other's, and try no other charge, and r²SCAN+rVV10 takes HSE06's band edges.", "formation_energy_from_the_elements_in_mid_gap": {"about": "The guest comes from its element at 0 K, and any atom that it replaces returns to its own, so no compound limits their chemical potentials. The Fermi level is in the middle of HSE06's gap, and each method has its own lowest charge there. The elements have r²SCAN's structures and magnetic orders in each method, but for weak moments and moves worth under 0.05 eV, and any change that r²SCAN found in a larger supercell is added in each. Unless it's noted otherwise, the r²SCAN and rev-vdW-DF2 values are VASP's, shifted by our DFT code's difference from it on single points in r²SCAN. The HSE06 value comes from the same code and supercells as its levels, with no dispersion forces. The rev-vdW-DF2 value comes from single points in VASP on r²SCAN's structures and spins, at each charge within 0.5 eV of the lowest in r²SCAN. HSE06's and rev-vdW-DF2's formation energies haven't been checked against measurements. HSE06's value rests on elemental Hf, and a hybrid is poorly suited to a metal with partly filled d bands.", "r²SCAN+rVV10": {"program": "VASP, shifted towards our DFT code", "charge": 2, "energy_eV": -1.37}, "HSE06": {"program": "our DFT code", "charge": 2, "energy_eV": -1.4, "by_charge_with_fermi_level_at_valence_band_top_eV": {"+2": -2.98}}, "rev-vdW-DF2": {"program": "VASP, shifted towards our DFT code", "charge": 2, "energy_eV": -1.25}, "agreement": {"on_the_sign": "they agree", "spread_eV": 0.15, "spread_as_percent_of_the_mean_size": 11}}, "explaining_quantities": {"about": "These are for the first supercell, and the charges that came out stable, except those whose energy is only an estimate. Each functional relaxes from the last one's structure, and stops once it's predicted to gain under 8 meV more (16 in r²SCAN, after its first step), so distances may be a few hundredths of an Å off its own minimum, or still the last one's. One k-point can split bonds that should be equal, by as much as 6% for a soft centre in a narrow gap, and so a splitting of that size doesn't show a real distortion. A guest's move off its site may be false too. Orbitals are Kohn–Sham ones at the supercell's one k-point, which misses the band edges, and count from that functional's own valence-band top with no correction for the cell's charge, so they aren't transition levels. The nearest atoms needn't all be bonded.", "host_band_edges_on_r²SCAN+rVV10's_structure_with_the_mean_potentials_aligned": {"r²SCAN+rVV10": {"valence_band_top_eV": 0.0, "conduction_band_bottom_eV": 1.07}, "HSE06": {"valence_band_top_eV": -0.29, "conduction_band_bottom_eV": 1.3}}, "host_static_permittivity_in_r²SCAN_principal_values": [9.4, 9.4, 9.9], "r²SCAN+rVV10": {"moments_and_shares": "within VASP's atomic spheres", "nearest_atoms_of_the_replaced_atom_Å": {"Se": [2.64, 2.64, 2.64, 2.65]}, "by_charge": {"+2": {"no_atom_moved_in_this_functional": true, "nearest_atoms_Å": {"Se": [2.53, 2.53, 2.54, 2.54]}, "guest_off_its_site_Å": 0.02, "largest_move_of_a_host_atom_Å": 0.13, "the_cell's_moment_μB": 0, "highest_filled_orbital": {"eV": -0.32, "percent_on_the_guest": 1}, "lowest_empty_orbital": {"eV": 1.94, "percent_on_the_guest": 22}}}}, "HSE06": {"moments_and_shares": "Hirshfeld's and Voronoi's, in our DFT code", "nearest_atoms_of_the_replaced_atom_Å": {"Se": [2.64, 2.64, 2.64, 2.65]}, "by_charge": {"+2": {"nearest_atoms_Å": {"Se": [2.54, 2.54, 2.55, 2.54]}, "guest_off_its_site_Å": 0.03, "largest_move_of_a_host_atom_Å": 0.13, "the_cell's_moment_μB": 0, "highest_filled_orbital": {"eV": -0.34, "percent_on_the_guest": 1}, "lowest_empty_orbital": {"eV": 2.49, "percent_on_the_guest": 12}}}}, "DD-RSH-CAM": {"moments_and_shares": "Hirshfeld's and Voronoi's, in our DFT code", "nearest_atoms_of_the_replaced_atom_Å": {"Se": [2.64, 2.64, 2.64, 2.65]}, "by_charge": {"+2": {"nearest_atoms_Å": {"Se": [2.54, 2.54, 2.54, 2.54]}, "guest_off_its_site_Å": 0.03, "largest_move_of_a_host_atom_Å": 0.13, "the_cell's_moment_μB": 0, "highest_filled_orbital": {"eV": -0.35, "percent_on_the_guest": 1}, "lowest_empty_orbital": {"eV": 3.0, "percent_on_the_guest": 14}}}}}, "structure": {"host": {"relaxed_in": "r²SCAN+rVV10", "relaxed_by": "our DFT code", "cell": {"a": 4.316, "c": 7.043}, "sites": [["Cd", "2b", "1/3", "2/3", 0], ["Se", "2b", "1/3", "2/3", 0.3757]], "starting_structure": "a measured one from the Crystallography Open Database"}, "defect_in_r²SCAN+rVV10": {"supercell_vectors_Å": [[8.633, 0.0, -7.043], [-4.316, 7.476, -7.043], [4.316, 7.476, 7.043]], "the_16_nearest_atoms_from_the_guest_by_charge_Å": {"+2": [["Se", 0.01, -0.01, 2.53], ["Se", 0.0, 2.39, -0.83], ["Se", 2.07, -1.2, -0.82], ["Se", -2.08, -1.2, -0.82], ["Cd", 0.02, 2.48, -3.58], ["Cd", -2.16, -1.25, -3.58], ["Cd", 2.16, -1.26, -3.58], ["Cd", -2.21, -1.29, 3.54], ["Cd", 2.23, 3.76, 0.06], ["Cd", -4.37, 0.03, 0.05], ["Cd", -0.01, 2.55, 3.55], ["Cd", -2.23, 3.77, 0.04], ["Cd", 4.38, 0.04, 0.03], ["Cd", -2.15, -3.82, 0.03], ["Cd", 2.16, -3.82, 0.05], ["Cd", 2.24, -1.28, 3.55]]}}}, "notes": {"on all the methods": ["Charges from +2 to 0 were calculated, in a supercell of 48 atoms whose images lie 11.1 Å apart. There, at one mean-value k-point, away from Γ, VASP relaxed 15 defect structures with PBEsol, and then, with r²SCAN+rVV10, the best at each charge that the defect held. A relaxation stops, often at its first step in the second functional, once it is predicted to gain under 4 meV more in the first or 8 meV in the second (16 after its first step), and that gain is counted. One that runs out of steps may have up to 50 meV left. The size correction (after Kumagai and Oba) uses a static permittivity of 9.4 to 10.0 by axis. Of the structures in PBEsol, 4 began from random distortions, at a charge of +2. Where PBEsol left other forms near the best there, the lowest few were relaxed in r²SCAN+rVV10 too. That stage found no clearly lower state that is counted.", "Only the nearest neighbours are listed, so longer bonds may be left out.", "Every value leaves out spin–orbit coupling, which in r²SCAN+rVV10 narrows the host's gap by 0.12 eV (11%). It is strong in the 5d shell of Hf, so any level or spin that involves that shell is less sure.", "The host was relaxed with its symmetry kept. On a coarser k-mesh that both codes took, VASP's gap with the supercell's PAW files differs from our DFT code's in HSE06 by −0.005 eV (−0.3%), and in DD-RSH-CAM by +0.011 eV (+0.5%).", "DD-RSH-CAM's share of exact exchange comes from the electronic permittivity in r²SCAN, and wasn't made self-consistent. Fitted to the screening in the random-phase approximation on r²SCAN's bands, its inverse range is 1.19 Å⁻¹.", "The search can still miss a lower structure. In 91 settled defects of a random sample, twelve further random starting structures at each charge that they held lowered the least energy at some Fermi level by over 0.1 eV in 11, in r²SCAN's first supercell. The median of those falls was 0.4 eV (17% of the gap), and the largest 1.9 eV. Counting unstable charges too, 27 of 424 states fell by over 0.1 eV. This record's values include no such further random structures.", "To scale any error here, 0.1 eV is 6.3% of this crystal's gap in HSE06. The tests and other runs of ours that the methods' notes cite mostly used earlier builds of the programs."], "on r²SCAN+rVV10": ["Aligned by the mean electrostatic potential, HSE06's valence-band top lies 0.29 eV below r²SCAN+rVV10's, and its conduction-band bottom 0.22 eV above r²SCAN+rVV10's, whose gap is 1.07 eV with the supercell's settings. Unless it is said below, a deep level stays put while those edges move, so its depth changes by that edge's shift.", "With r²SCAN+rVV10, VASP also relaxed the states that are stable or nearly so in a larger supercell, of 96 atoms whose images lie 14.1 Å apart, and corrected them likewise. That changed their energies by +0.01 eV at +2. In that cell they and the perfect crystal were last relaxed with four k-points in place of one, which by itself changed their energies by up to 0.01 eV. The results include those changes, while the structures are the first cell's. Any other charge takes the change of the nearest one that was repeated. Counting from the valence-band top, the first cell alone gave (+2/+1) shallow, about 0.067 eV from the conduction-band bottom by a hydrogen-like model; (+1/0) shallow, about 0.017 eV from the conduction-band bottom by a hydrogen-like model.", "The level (+2/+1) is shallow: no deeper state of its electron was found by a search that began in PBEsol, and a hydrogen-like model with a calculated band mass of 0.11 free-electron masses binds it by roughly 0.067 eV. The level (+1/0) is shallow: no deeper state of its electron was found by a search that began in PBEsol, and a hydrogen-like model with a calculated band mass of 0.11 free-electron masses binds it by roughly 0.017 eV.", "At a charge of +2, it has 4 Se at 2.53 Å, where Cd had 4 Se at 2.64 Å.", "Where Hf has a partly filled d or f shell, its levels are less sure, since r²SCAN misplaces such a shell. No run was made at a negative charge, since the search stops where PBEsol shows no level of the defect's own for more electrons, so such a state isn't ruled out.", "With the Fermi level less than 0.61 eV above the valence-band top its energy is below zero, so it would form until it had pushed the Fermi level back.", "The chemical potentials rest on energies at 0 K in r²SCAN+rVV10, by our DFT code, of the elements, the host and any competing phases, each relaxed within its symmetry and searched for lower magnetic states in small cells. Those phases were picked from lists of known and predicted crystals by earlier calculations and learned potentials' estimates, so one may have been missed. Unmeasured cells that seem to be only the host with a little of the guest weren't counted."], "on HSE06": ["Our DFT code then relaxed the perfect cell and two of the defect's structures in HSE06, on the same lattice but without dispersion forces. The perfect cell's atoms hardly moved. The valence-band top and the gap of 1.58 eV are HSE06's by our DFT code for the crystal's own cell, whose atoms were relaxed likewise, but on a k-mesh and with its symmetry kept. That hardly changed the gap.", "At each structure's end our DFT code searched for a lower electronic state, with the net spin free. The atoms were held in that search, so it can miss a state that is lower only once they have moved. For the states that count it found none more than 0.03 eV lower.", "With r²SCAN+rVV10, VASP also relaxed the states that are stable or nearly so in a larger supercell, of 96 atoms whose images lie 14.1 Å apart, and corrected them likewise. That changed their energies by +0.01 eV at +2. In that cell they and the perfect crystal were last relaxed with four k-points in place of one, which by itself changed their energies by up to 0.01 eV. HSE06 wasn't run in that cell, and its energies at those charges are given the same changes. Any other charge takes the change of the nearest one that was repeated.", "As the Fermi level rises through the gap, the defect's charge goes from +2 to +1, then 0. (+2/+1) is shallow: no deeper state of its electron was found, and a hydrogen-like model with a calculated band mass of 0.11 free-electron masses binds it by roughly 0.067 eV. (+1/0) is shallow: no deeper state of its electron was found, and a hydrogen-like model with a calculated band mass of 0.11 free-electron masses binds it by roughly 0.017 eV. No negative state was found to be stable in the gap.", "Counting from the valence-band top, the study from r²SCAN+rVV10's energies, in the same gap, has (+2/+1) shallow, about 0.067 eV from the conduction-band bottom by a hydrogen-like model; (+1/0) shallow, about 0.017 eV from the conduction-band bottom by a hydrogen-like model.", "At a charge of +2, it has 4 Se at 2.54 Å, where Cd had 4 Se at 2.64 Å.", "The defect's own relaxation in HSE06 gained 0.01 eV at +2 and 0.09 eV at +1.", "Where Hf has a partly filled d or f shell, its levels are less sure, since its starting structures and spins come from semilocal functionals, and a hybrid too can misplace such a shell. No run was made at a negative charge, since the search stops where PBEsol shows no level of the defect's own for more electrons, so such a state isn't ruled out.", "A shallow level's depth isn't the hybrid's own, since the model takes the mass and permittivity that the study in r²SCAN used."], "on DD-RSH-CAM": ["Our DFT code then relaxed the perfect cell and two of the defect's structures in DD-RSH-CAM, on the same lattice but without dispersion forces. The perfect cell's atoms hardly moved. The valence-band top and the gap of 2.10 eV are DD-RSH-CAM's by our DFT code for the crystal's own cell, whose atoms were relaxed likewise, but on a k-mesh and with its symmetry kept. That hardly changed the gap. DD-RSH-CAM's share of exact exchange falls from 100% at short range to 16% at long range, which is the inverse of the crystal's electronic permittivity, and is half way between at 0.4 Å.", "At each structure's end our DFT code searched for a lower electronic state, with the net spin free. The atoms were held in that search, so it can miss a state that is lower only once they have moved. For the states that count it found none more than 0.03 eV lower.", "With r²SCAN+rVV10, VASP also relaxed the states that are stable or nearly so in a larger supercell, of 96 atoms whose images lie 14.1 Å apart, and corrected them likewise. That changed their energies by +0.01 eV at +2. In that cell they and the perfect crystal were last relaxed with four k-points in place of one, which by itself changed their energies by up to 0.01 eV. DD-RSH-CAM wasn't run in that cell, and its energies at those charges are given the same changes. Any other charge takes the change of the nearest one that was repeated.", "As the Fermi level rises through the gap, the defect's charge goes from +2 to +1, then 0. (+2/+1) is shallow: no deeper state of its electron was found, and a hydrogen-like model with a calculated band mass of 0.11 free-electron masses binds it by roughly 0.067 eV. (+1/0) is shallow: no deeper state of its electron was found, and a hydrogen-like model with a calculated band mass of 0.11 free-electron masses binds it by roughly 0.017 eV. No negative state was found to be stable in the gap.", "Counting from the valence-band top, the study from r²SCAN+rVV10's energies, in HSE06's gap of 1.6 eV, has (+2/+1) shallow, about 0.067 eV from the conduction-band bottom by a hydrogen-like model; (+1/0) shallow, about 0.017 eV from the conduction-band bottom by a hydrogen-like model.", "At a charge of +2, it has 4 Se at 2.54 Å, where Cd had 4 Se at 2.64 Å.", "The defect's own relaxation in DD-RSH-CAM gained 0.01 eV at +2 and 0.14 eV at +1.", "Where Hf has a partly filled d or f shell, its levels are less sure, since its starting structures and spins come from semilocal functionals, and a hybrid too can misplace such a shell. No run was made at a negative charge, since the search stops where PBEsol shows no level of the defect's own for more electrons, so such a state isn't ruled out.", "A shallow level's depth isn't the hybrid's own, since the model takes the mass and permittivity that the study in r²SCAN used."]}, "run_times": ["HSE06 single point, with a search for lower states, in our DFT code (48 atoms): 189 s on 8 vCPUs (AMD EPYC).", "HSE06 relaxation, with a search for lower states, in our DFT code, 3 runs (48 atoms): 92 to 1,096 s each on 8 vCPUs (AMD EPYC, Intel Xeon).", "HSE06 band edges of the host in our DFT code (4 atoms): 6 s on 16 vCPUs (AMD EPYC).", "HSE06 relaxation of the host's own cell in our DFT code (4 atoms): 55 s on 8 vCPUs (Intel Xeon).", "DD-RSH-CAM single point, with a search for lower states, in our DFT code (48 atoms): 236 s on 8 vCPUs (AMD EPYC).", "DD-RSH-CAM relaxation, with a search for lower states, in our DFT code, 3 runs (48 atoms): 107 to 3,022 s each on 8 vCPUs (AMD EPYC, Intel Xeon).", "DD-RSH-CAM band edges of the host in our DFT code (4 atoms): 9 s on 16 vCPUs (AMD EPYC).", "DD-RSH-CAM relaxation of the host's own cell in our DFT code (4 atoms): 51 s on 8 vCPUs (Intel Xeon).", "HSE06 single point of a reference in our DFT code, 2 runs (2 atoms): 17 to 21 s each on 8 vCPUs (AMD EPYC).", "r²SCAN+rVV10 single point, with a search for lower states, in our DFT code, 2 runs (48 atoms): 43 to 100 s each on 8 vCPUs (AMD EPYC, Intel Xeon).", "r²SCAN+rVV10 single point of a reference in our DFT code, 2 runs (2 atoms): 4 to 7 s each on 8 vCPUs (AMD EPYC)."]}